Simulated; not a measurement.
{"material": "amorphous AlHoO₃ on monolayer MoSe₂", "family": "amorphous insulators on monolayer channels", "design": {"channel": "MoSe2", "host": "Al", "guest": "Ho", "share": 0.5, "nitrogen": 0}, "what": "one periodic stack of amorphous AlHoO₃ and monolayer MoSe₂, with two interfaces", "formula": "Al26Ho26Mo12H8O82Se24", "method": "A stack is periodic, with one perfect trigonal prismatic sheet of 12 formula units between the two faces of a film of the insulator. The film was melted and quenched alone by the learned potential PET-MAD, with every mass set to 25 u, and four hydrogens on each face, which extra anions balance (two H₂O in an oxide). Restraints kept it within 21 Å, the anions apart, and each hydrogen on an anion near its face. That potential, with D3's dispersion, laid the sheet on the film and set the stack's height. Then r²SCAN+rVV10 relaxed its atoms for up to about eight steps at Γ, and r²SCAN at one other k-point lined up the sheet and the film's middle by the potentials at their atoms. The insulator's edges are medians over 6 cells of the glass alone, which PET-MAD quenched and r²SCAN relaxed. They are from PBE0 with 1/ε∞ of exact exchange, in one snapshot of PET-MAD's zero-point and 300 K vibrations. The sheet is cut from the 2H crystal, as r²SCAN+rVV10 relaxes that. Its edges are the free sheet's in HSE06, each moved as spin–orbit coupling moves r²SCAN's. The code is our DFT code, but for the crystal, the spin–orbit shifts and the glass's ε∞, which are VASP's.", "check_against_measurements": {"summary": "This method failed its check, against 20 barriers for holes by photoemission on MoS₂ and WS₂ of one or more layers. A change of insulator was 1.31 eV off (root mean square), where 0.5 was allowed and predicting no change gives 1.28. The values were 1.0 eV off, and the worst, one each of TiO₂ and ZnO, 2.5 eV. Three changes of channel on silica were 0.95 eV off, against 0.57. Six conduction edges by internal photoemission were from 0.4 eV too low to 1.4 eV too high. These figures are from before hydrogen was tethered to the anions in the melt. The channel's gap, which the barrier for electrons subtracts, is unchecked, as are the density, the permittivity and the bonds.", "properties": {}}, "known_limit": "Where our DFT code holds a lanthanide's 4f shell in the core, it uses pslibrary's PAW files with an added f projector. That projector was set by agreement with VASP, so a repeat in VASP isn't wholly independent.", "caveats": ["The barriers rest on the dipoles of the film's faces, which the potential and the assumed amount of hydrogen set, and the standard errors leave that out. The potential feels no long-range field, and nothing keeps a film unpolarised. So a stack's barriers are for the film's middle, between faces whose own can differ by 2 eV. An insulator that is grown on a sheet may meet it quite differently, and its screening of the sheet's gap isn't included.", "A stack has a gap if r²SCAN gives it over 0.3 eV at its one k-point. The others are averaged in, and the mean is unsound if they are the majority.", "The learned potential treated Ho as Y. DFT has Ho with its 4f shell in the core, so the edges leave out any 4f levels.", "By our own rule, a cell is partly crystallised if its cations' strongest Bragg peak is over half a perfect crystal's. Glassy ones have 0.15 to 0.4 of it, and some lie between.", "The hybrid's gaps of these glasses can miss those of real films by about 2 eV either way. Silica's is 9.9 eV against a measured 8.9 (Afanas'ev and Stesmans, 2000).", "The quick quench leaves defects in some films, such as molecules of water, or silicon with under four anions."], "this_stack": {"electron_barrier_ev": 3.002, "hole_barrier_ev": 1.569, "r2scan_gap_at_one_k_point_ev": 1.864}, "mean_of_all_stacks": {"electron_barrier_ev": 2.494, "hole_barrier_ev": 2.077, "percent_with_a_gap": 100.0}, "partly_crystallised": false, "strongest_bragg_peak_of_the_cations": 0.178, "closest_pair_across_without_hydrogen": {"atoms": "Se–O", "angstrom": 2.84}, "hydrogens_on_no_anion": 0, "oxygens_with_two_or_more_hydrogens": 0, "quench_ps": 14.4, "structure_from_learned_potential": {"lattice_angstrom": [[11.46, 0.0, 0.0], [-5.73, 9.924, 0.0], [0.0, 0.0, 27.128]], "sites_fractional": [["Mo", 0.1658, 0.6876, 0.0566], ["Se", 0.8314, 0.3546, 0.9946], ["Se", 0.8313, 0.3558, 0.1159], ["Mo", 0.3302, 0.0192, 0.0563], ["Se", 0.0006, 0.6894, 0.9958], ["Se", 0.9977, 0.6861, 0.1177], ["Mo", 0.1641, 0.1864, 0.0558], ["Se", 0.8321, 0.8556, 0.9966], ["Se", 0.8303, 0.8541, 0.1183], ["Mo", 0.3314, 0.5215, 0.0559], ["Se", 0.9972, 0.1865, 0.9949], ["Se", 0.9986, 0.1886, 0.117], ["Mo", 0.4973, 0.8533, 0.0561], ["Se", 0.1652, 0.5216, 0.995], ["Se", 0.1641, 0.5199, 0.117], ["Mo", 0.4969, 0.3532, 0.0557], ["Se", 0.1629, 0.0183, 0.9958], ["Se", 0.1651, 0.0218, 0.1178], ["Mo", 0.6639, 0.6873, 0.057], ["Se", 0.3305, 0.3536, 0.9946], ["Se", 0.3311, 0.355, 0.1157], ["Mo", 0.8309, 0.0213, 0.0569], ["Se", 0.4989, 0.6875, 0.9951], ["Se", 0.4974, 0.6878, 0.1179], ["Mo", 0.6648, 0.1872, 0.0558], ["Se", 0.3312, 0.8534, 0.9952], ["Se", 0.3314, 0.8542, 0.1173], ["Mo", 0.8317, 0.5216, 0.0557], ["Se", 0.4967, 0.1856, 0.9948], ["Se", 0.4976, 0.1869, 0.1162], ["Mo", 0.9983, 0.854, 0.0574], ["Se", 0.6631, 0.5204, 0.9959], ["Se", 0.6642, 0.5193, 0.117], ["Mo", 0.9983, 0.3546, 0.0558], ["Se", 0.6649, 0.02, 0.9952], ["Se", 0.6628, 0.0202, 0.1168], ["O", 0.9228, 0.7578, 0.2823], ["Al", 0.9541, 0.8394, 0.3977], ["O", 0.7134, 0.9814, 0.3714], ["O", 0.9066, 0.3762, 0.709], ["O", 0.5349, 0.7851, 0.6507], ["Ho", 0.6629, 0.9069, 0.7146], ["O", 0.6067, 0.9423, 0.5141], ["O", 0.9201, 0.748, 0.8134], ["Ho", 0.3701, 0.2284, 0.8491], ["O", 0.305, 0.2585, 0.2242], ["Ho", 0.0014, 0.8978, 0.8734], ["O", 0.8512, 0.9808, 0.2738], ["O", 0.0757, 0.0064, 0.7814], ["Ho", 0.672, 0.2926, 0.6755], ["O", 0.9494, 0.7956, 0.7085], ["Al", 0.3961, 0.5261, 0.5484], ["Al", 0.3379, 0.6275, 0.3161], ["Ho", 0.3088, 0.6194, 0.6831], ["O", 0.1941, 0.0666, 0.8833], ["O", 0.3186, 0.2127, 0.5845], ["O", 0.9508, 0.4741, 0.3718], ["O", 0.8288, 0.0042, 0.6665], ["O", 0.7204, 0.5058, 0.3179], ["O", 0.137, 0.3243, 0.4599], ["Ho", 0.0191, 0.1504, 0.4129], ["O", 0.419, 0.5107, 0.6147], ["O", 0.084, 0.2589, 0.5648], ["O", 0.5817, 0.3739, 0.8797], ["O", 0.6524, 0.6158, 0.2348], ["O", 0.4798, 0.4258, 0.801], ["Ho", 0.5818, 0.7596, 0.2552], ["Ho", 0.9343, 0.9008, 0.6439], ["Al", 0.1463, 0.1494, 0.5768], ["Ho", 0.5521, 0.9949, 0.6128], ["O", 0.5885, 0.0546, 0.6953], ["Al", 0.2434, 0.0552, 0.7519], ["O", 0.4603, 0.2891, 0.3209], ["O", 0.6186, 0.2888, 0.2301], ["Ho", 0.5079, 0.2594, 0.5455], ["O", 0.6774, 0.2657, 0.3668], ["Al", 0.8078, 0.0635, 0.3185], ["O", 0.5296, 0.6957, 0.5565], ["O", 0.3718, 0.0886, 0.7951], ["Al", 0.8467, 0.3175, 0.3457], ["O", 0.2499, 0.2062, 0.7345], ["O", 0.2608, 0.9448, 0.7139], ["O", 0.1509, 0.3898, 0.6707], ["Ho", 0.6969, 0.5759, 0.8338], ["Al", 0.1968, 0.8337, 0.6628], ["Al", 0.6073, 0.3757, 0.3588], ["Ho", 0.6823, 0.5793, 0.4649], ["O", 0.0314, 0.736, 0.3846], ["O", 0.3341, 0.9791, 0.3568], ["Al", 0.9309, 0.9525, 0.5016], ["Al", 0.1586, 0.6269, 0.5109], ["O", 0.6953, 0.1124, 0.2913], ["Al", 0.6947, 0.8716, 0.8209], ["O", 0.2459, 0.5275, 0.5305], ["Ho", 0.3156, 0.3171, 0.6615], ["O", 0.7186, 0.5165, 0.7538], ["O", 0.9966, 0.2127, 0.7471], ["O", 0.8086, 0.1993, 0.1997], ["Ho", 0.2661, 0.7744, 0.3861], ["O", 0.9927, 0.4369, 0.517], ["Al", 0.7457, 0.2492, 0.2488], ["Al", 0.8255, 0.4015, 0.5019], ["O", 0.5062, 0.3241, 0.6935], ["O", 0.5907, 0.6975, 0.8326], ["Ho", 0.3934, 0.5678, 0.7889], ["Al", 0.0995, 0.3666, 0.5166], ["Al", 0.9702, 0.9315, 0.2888], ["O", 0.923, 0.2147, 0.3506], ["Ho", 0.5962, 0.7674, 0.3848], ["Ho", 0.3485, 0.4261, 0.4278], ["O", 0.6198, 0.9601, 0.7974], ["O", 0.4237, 0.7585, 0.7446], ["O", 0.8688, 0.3837, 0.2836], ["Ho", 0.2123, 0.8959, 0.5546], ["O", 0.3085, 0.7919, 0.5148], ["O", 0.449, 0.5243, 0.7169], ["Ho", 0.8674, 0.6239, 0.585], ["O", 0.8169, 0.4992, 0.6472], ["O", 0.5521, 0.4311, 0.4102], ["Al", 0.625, 0.794, 0.508], ["Ho", 0.9543, 0.2063, 0.6373], ["O", 0.1935, 0.6482, 0.3162], ["O", 0.2274, 0.2357, 0.3882], ["Al", 0.5752, 0.6773, 0.6173], ["Al", 0.5441, 0.4465, 0.739], ["O", 0.471, 0.8064, 0.3182], ["O", 0.5789, 0.1979, 0.6085], ["Al", 0.7643, 0.108, 0.5199], ["O", 0.7227, 0.4547, 0.537], ["O", 0.0703, 0.8242, 0.6219], ["Al", 0.4516, 0.9288, 0.4886], ["O", 0.8426, 0.5179, 0.4552], ["O", 0.0548, 0.6858, 0.5399], ["Ho", 0.4498, 0.9605, 0.7596], ["O", 0.5515, 0.6826, 0.4589], ["O", 0.8318, 0.69, 0.9], ["O", 0.0524, 0.9901, 0.549], ["Al", 0.9847, 0.5847, 0.4199], ["O", 0.744, 0.7136, 0.6189], ["O", 0.1409, 0.6314, 0.4456], ["Ho", 0.4931, 0.409, 0.255], ["O", 0.1368, 0.0306, 0.267], ["Al", 0.7481, 0.653, 0.2898], ["O", 0.3303, 0.889, 0.6194], ["O", 0.0957, 0.123, 0.6397], ["O", 0.7857, 0.8685, 0.7681], ["Al", 0.0567, 0.3779, 0.7272], ["O", 0.7784, 0.1195, 0.5848], ["O", 0.8841, 0.0772, 0.4892], ["O", 0.3635, 0.5886, 0.377], ["O", 0.4621, 0.902, 0.4251], ["O", 0.8328, 0.9549, 0.8652], ["O", 0.1449, 0.6719, 0.6855], ["O", 0.4008, 0.5668, 0.2691], ["O", 0.673, 0.7344, 0.3175], ["O", 0.1946, 0.506, 0.7589], ["O", 0.783, 0.7325, 0.4076], ["O", 0.4432, 0.434, 0.5084], ["O", 0.1988, 0.2789, 0.8257], ["O", 0.0122, 0.9701, 0.3521], ["Ho", 0.9833, 0.5989, 0.3074], ["Al", 0.9261, 0.8486, 0.7646], ["O", 0.4223, 0.0531, 0.5167], ["O", 0.0135, 0.9573, 0.4469], ["Ho", 0.551, 0.0374, 0.3572], ["O", 0.7289, 0.2284, 0.496], ["O", 0.7826, 0.8002, 0.514], ["Ho", 0.9264, 0.5841, 0.713], ["Al", 0.1122, 0.1799, 0.7713], ["Ho", 0.2611, 0.1132, 0.3375], ["H", 0.5718, 0.2379, 0.201], ["H", 0.2511, 0.2872, 0.2065], ["H", 0.1831, 0.1032, 0.2424], ["H", 0.8397, 0.139, 0.2099], ["H", 0.7932, 0.6655, 0.9324], ["H", 0.1403, 0.2571, 0.8538], ["H", 0.8182, 0.0011, 0.8921], ["H", 0.619, 0.3618, 0.9097]]}, "structure_after_r2scan": {"lattice_angstrom": [[11.46, 0.0, 0.0], [-5.73, 9.924, 0.0], [0.0, 0.0, 27.128]], "sites_fractional": [["Mo", 0.0892, 0.6641, 0.0556], ["Se", 0.7552, 0.3322, 0.9933], ["Se", 0.7562, 0.332, 0.115], ["Mo", 0.2548, 0.9975, 0.0534], ["Se", 0.9236, 0.6638, 0.9948], ["Se", 0.9216, 0.6637, 0.117], ["Mo", 0.0887, 0.1629, 0.0518], ["Se", 0.7534, 0.8307, 0.9954], ["Se", 0.755, 0.832, 0.1171], ["Mo", 0.2547, 0.4978, 0.0542], ["Se", 0.9198, 0.1635, 0.9921], ["Se", 0.9268, 0.1651, 0.1143], ["Mo", 0.4222, 0.832, 0.055], ["Se", 0.0889, 0.4991, 0.9933], ["Se", 0.088, 0.4957, 0.1163], ["Mo", 0.4221, 0.3312, 0.0536], ["Se", 0.085, 0.992, 0.9916], ["Se", 0.0899, 0.9998, 0.115], ["Mo", 0.5875, 0.6636, 0.0561], ["Se", 0.2566, 0.333, 0.9918], ["Se", 0.2533, 0.329, 0.1137], ["Mo", 0.7552, 0.9989, 0.055], ["Se", 0.4231, 0.6654, 0.994], ["Se", 0.4201, 0.664, 0.1166], ["Mo", 0.5885, 0.1645, 0.0544], ["Se", 0.255, 0.8294, 0.9933], ["Se", 0.2557, 0.8334, 0.116], ["Mo", 0.7547, 0.4983, 0.055], ["Se", 0.4225, 0.1645, 0.9922], ["Se", 0.4209, 0.1644, 0.115], ["Mo", 0.9214, 0.8302, 0.0555], ["Se", 0.5897, 0.5005, 0.9935], ["Se", 0.5862, 0.4947, 0.1165], ["Mo", 0.9226, 0.331, 0.0541], ["Se", 0.5884, 0.9976, 0.9934], ["Se", 0.5888, 0.999, 0.1164], ["O", 0.9394, 0.7607, 0.2848], ["Al", 0.9699, 0.8427, 0.3988], ["O", 0.7243, 0.9803, 0.3722], ["O", 0.9295, 0.381, 0.7081], ["O", 0.5562, 0.7923, 0.651], ["Ho", 0.6862, 0.9126, 0.7136], ["O", 0.6257, 0.9468, 0.5164], ["O", 0.9479, 0.755, 0.8147], ["Ho", 0.4017, 0.24, 0.8456], ["O", 0.332, 0.2702, 0.2215], ["Ho", 0.0273, 0.919, 0.8692], ["O", 0.86, 0.9769, 0.276], ["O", 0.0964, 0.0103, 0.7823], ["Ho", 0.6952, 0.2983, 0.6735], ["O", 0.9776, 0.8009, 0.7084], ["Al", 0.4175, 0.5321, 0.5489], ["Al", 0.3514, 0.6259, 0.3197], ["Ho", 0.3306, 0.6224, 0.6833], ["O", 0.2227, 0.0847, 0.8821], ["O", 0.3436, 0.2241, 0.5859], ["O", 0.9623, 0.4758, 0.3736], ["O", 0.8566, 0.0109, 0.6687], ["O", 0.734, 0.5071, 0.3192], ["O", 0.1552, 0.3259, 0.4609], ["Ho", 0.0374, 0.1532, 0.4144], ["O", 0.4387, 0.5165, 0.6157], ["O", 0.1037, 0.2618, 0.5658], ["O", 0.6109, 0.3875, 0.8771], ["O", 0.6678, 0.6237, 0.2372], ["O", 0.5079, 0.438, 0.7994], ["Ho", 0.5976, 0.7638, 0.2607], ["Ho", 0.9582, 0.9054, 0.645], ["Al", 0.1703, 0.1551, 0.5775], ["Ho", 0.5713, 0.9985, 0.6134], ["O", 0.61, 0.0583, 0.6943], ["Al", 0.2652, 0.056, 0.752], ["O", 0.4709, 0.2948, 0.3236], ["O", 0.6212, 0.2941, 0.2353], ["Ho", 0.5281, 0.2617, 0.5461], ["O", 0.6891, 0.2655, 0.3676], ["Al", 0.8207, 0.0649, 0.3201], ["O", 0.5519, 0.7008, 0.558], ["O", 0.3963, 0.0927, 0.7945], ["Al", 0.8601, 0.3188, 0.3474], ["O", 0.2733, 0.2074, 0.7338], ["O", 0.2833, 0.9448, 0.7147], ["O", 0.1752, 0.3932, 0.671], ["Ho", 0.7212, 0.5898, 0.8327], ["Al", 0.2176, 0.8357, 0.663], ["Al", 0.621, 0.3776, 0.3602], ["Ho", 0.698, 0.5815, 0.4665], ["O", 0.0477, 0.7394, 0.3851], ["O", 0.3511, 0.9837, 0.3577], ["Al", 0.9528, 0.9571, 0.5031], ["Al", 0.1761, 0.63, 0.5115], ["O", 0.708, 0.114, 0.2926], ["Al", 0.7179, 0.8774, 0.8188], ["O", 0.2661, 0.5316, 0.5308], ["Ho", 0.3391, 0.3232, 0.6615], ["O", 0.7471, 0.5331, 0.7533], ["O", 0.0218, 0.2203, 0.7485], ["O", 0.7945, 0.2032, 0.1978], ["Ho", 0.2816, 0.7807, 0.3869], ["O", 0.0129, 0.4412, 0.5173], ["Al", 0.7491, 0.2531, 0.2519], ["Al", 0.8445, 0.4066, 0.5039], ["O", 0.534, 0.3353, 0.6926], ["O", 0.6112, 0.7061, 0.833], ["Ho", 0.4186, 0.5769, 0.7876], ["Al", 0.1197, 0.3703, 0.5176], ["Al", 0.9851, 0.9348, 0.2903], ["O", 0.9359, 0.2151, 0.3526], ["Ho", 0.6097, 0.7678, 0.3877], ["Ho", 0.3663, 0.4246, 0.4296], ["O", 0.649, 0.9698, 0.7937], ["O", 0.4463, 0.7636, 0.7445], ["O", 0.8807, 0.3853, 0.2852], ["Ho", 0.231, 0.8974, 0.5557], ["O", 0.3262, 0.7946, 0.5163], ["O", 0.4728, 0.5328, 0.7161], ["Ho", 0.8849, 0.6309, 0.5847], ["O", 0.8383, 0.5045, 0.6463], ["O", 0.5699, 0.4341, 0.4123], ["Al", 0.6488, 0.8006, 0.5102], ["Ho", 0.9786, 0.2098, 0.638], ["O", 0.2068, 0.6471, 0.3198], ["O", 0.2438, 0.2347, 0.3907], ["Al", 0.5963, 0.6827, 0.6187], ["Al", 0.5732, 0.4597, 0.7374], ["O", 0.4829, 0.8056, 0.322], ["O", 0.5981, 0.2006, 0.6085], ["Al", 0.7842, 0.1125, 0.5223], ["O", 0.7405, 0.4584, 0.539], ["O", 0.0913, 0.8273, 0.6222], ["Al", 0.4694, 0.9308, 0.4903], ["O", 0.8605, 0.5238, 0.4576], ["O", 0.0724, 0.6899, 0.5405], ["Ho", 0.4747, 0.9656, 0.7582], ["O", 0.573, 0.6891, 0.4616], ["O", 0.8388, 0.728, 0.8982], ["O", 0.0786, 0.9961, 0.5492], ["Al", 0.0009, 0.5892, 0.4213], ["O", 0.766, 0.7202, 0.621], ["O", 0.1587, 0.6381, 0.446], ["Ho", 0.5048, 0.4204, 0.2596], ["O", 0.1517, 0.0408, 0.2686], ["Al", 0.7644, 0.6558, 0.2918], ["O", 0.351, 0.8941, 0.6196], ["O", 0.1188, 0.1269, 0.6401], ["O", 0.8018, 0.8598, 0.7662], ["Al", 0.0805, 0.3839, 0.727], ["O", 0.7993, 0.1233, 0.5872], ["O", 0.9023, 0.0797, 0.4909], ["O", 0.3839, 0.5858, 0.3793], ["O", 0.4772, 0.904, 0.4265], ["O", 0.8624, 0.9758, 0.8599], ["O", 0.166, 0.673, 0.6846], ["O", 0.4167, 0.5685, 0.2723], ["O", 0.6853, 0.7312, 0.3213], ["O", 0.2206, 0.5131, 0.7575], ["O", 0.7994, 0.7358, 0.4097], ["O", 0.4646, 0.4398, 0.5087], ["O", 0.2307, 0.2888, 0.8242], ["O", 0.0281, 0.9744, 0.3533], ["Ho", 0.9981, 0.6003, 0.3097], ["Al", 0.9476, 0.8484, 0.7643], ["O", 0.4397, 0.0557, 0.518], ["O", 0.032, 0.9623, 0.4475], ["Ho", 0.5656, 0.0381, 0.3595], ["O", 0.7478, 0.2329, 0.4989], ["O", 0.8057, 0.8044, 0.5166], ["Ho", 0.9494, 0.5873, 0.711], ["Al", 0.1384, 0.1865, 0.771], ["Ho", 0.2769, 0.1163, 0.339], ["H", 0.5621, 0.2335, 0.2102], ["H", 0.2746, 0.2982, 0.2058], ["H", 0.1978, 0.1076, 0.2425], ["H", 0.8269, 0.1419, 0.205], ["H", 0.7812, 0.734, 0.9227], ["H", 0.1781, 0.2638, 0.8542], ["H", 0.8791, 0.067, 0.8622], ["H", 0.6515, 0.3741, 0.906]]}, "definitions": "The barrier for holes is the channel's valence edge less the insulator's, and that for electrons is the insulator's conduction edge less the channel's. By our own rule, the glass's valence edge passes over one filled level for every 20 anions, which in oxides usually puts it 0.2 to 0.7 eV under the highest, and with nitrogen can put it further. Its conduction edge passes over up to as many empty levels that are spread over fewer than ten atoms.", "run_times": ["r²SCAN and HSE06 on the channel in our DFT code, 2 runs (3 to 12 atoms): 10 to 58 s each on 16 vCPUs (AMD EPYC).", "melt, quench and vibrations of the glass with PET-MAD, 6 runs (110 atoms): 1,949 to 2,790 s each on 4 vCPUs (AMD EPYC).", "r²SCAN relaxation of the glass in our DFT code, 6 runs (110 atoms): 90 to 721 s each on 16 vCPUs (AMD EPYC, Intel Xeon).", "levels of the glass in our DFT code, once with HSE06 and twice with dielectric-dependent PBE0, 6 runs (110 atoms): 188 to 344 s each on 16 vCPUs (AMD EPYC).", "melt and quench of the film with PET-MAD, 16 runs (142 atoms): 1,710 to 2,737 s each on 4 vCPUs (AMD EPYC).", "relaxation of the sheet on the film with PET-MAD and D3, 16 runs (178 atoms): 414 to 959 s each on 4 vCPUs (AMD EPYC).", "r²SCAN+rVV10 relaxation of the stack in our DFT code, 16 runs (178 atoms): 90 to 227 s each on 16 vCPUs (AMD EPYC, Intel Xeon)."]}